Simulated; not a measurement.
{"formula": "Y4Cu7O16", "space_group": "P-1", "property": "pair of antisites", "of": {"defect": "Cu and Y on each other's sites", "ends_as": "another defect, in which an exchanged atom lies far from the site that it was given", "charge": 0}, "method": {"name": "r²SCAN supercell, relaxed in a fixed cell", "program": "dft", "known_error": "It wasn't checked against measurement; in our tests larger cells changed it by up to 0.52 eV, and may change it by more where the two atoms aren't neighbours or leave their sites."}, "notes": ["Two nearby atoms of unlike elements, from among Cu and Y, were exchanged in a ferrimagnetic supercell of 108 atoms that repeats every 11.1 Å, and all atoms were relaxed in the fixed cell.", "Only the neutral defect was calculated, though in a crystal with a gap a charged one may cost less.", "An element's sites are numbered in the order in which the structure lists them.", "The remaining notes are on the crystal's structure and ground state.", "r²SCAN can choose the wrong magnetic order, or give one to a crystal that really has none."], "caution": "The crystal's structure or ground state is in some doubt; see the notes after the results.", "structure": {"cell": {"a": 6.132, "b": 10.005, "c": 10.171, "alpha": 101.65, "beta": 97.11, "gamma": 97.13}, "sites": [["Y", "2i", 0.1052, 0.686, 0.5345], ["Y", "2i", 0.1545, 0.8188, 0.2149], ["Y", "2i", 0.3468, 0.1933, 0.2807], ["Y", "2i", 0.4117, 0.3053, 0.973], ["Cu", "1a", 0, 0, 0], ["Cu", "1b", 0, 0, 0.5], ["Cu", "1c", 0, 0.5, 0], ["Cu", "1f", 0.5, 0, 0.5], ["Cu", "2i", 0.136, 0.7468, 0.8739], ["Cu", "2i", 0.2476, 0.4994, 0.7495], ["Cu", "2i", 0.2603, 0.5021, 0.2571], ["Cu", "2i", 0.266, 0.9972, 0.7623], ["Cu", "2i", 0.3631, 0.2453, 0.6217], ["O", "2i", 0.0196, 0.4893, 0.3513], ["O", "2i", 0.0605, 0.8378, 0.7411], ["O", "2i", 0.0691, 0.1742, 0.6091], ["O", "2i", 0.1129, 0.3897, 0.8545], ["O", "2i", 0.1531, 0.105, 0.9006], ["O", "2i", 0.1711, 0.3266, 0.1466], ["O", "2i", 0.2073, 0.6645, 0.0149], ["O", "2i", 0.2333, 0.0141, 0.4027], ["O", "2i", 0.2397, 0.9961, 0.1212], ["O", "2i", 0.2722, 0.3175, 0.481], ["O", "2i", 0.3339, 0.6822, 0.3573], ["O", "2i", 0.3621, 0.8983, 0.6121], ["O", "2i", 0.3807, 0.6102, 0.6534], ["O", "2i", 0.4253, 0.8152, 0.8903], ["O", "2i", 0.4526, 0.1613, 0.7639], ["O", "2i", 0.4877, 0.5161, 0.1526]], "relaxed_in": "r²SCAN", "starting_structure": "a calculated one from the Materials Project"}, "values": {"energy_to_exchange_two_nearby_atoms_eV": 0.64}, "ground_state": {"method": "r²SCAN", "program": "dft", "energy_above_hull_meV_per_atom": 57, "magnetic_order": "ferrimagnetic"}, "notes_on_the_results": {"notes": ["The cheapest pair is Cu7–Y1 (3.35 Å), whose exchange takes 0.64 eV.", "The exchanged Y ends 1.5 Å from the site that it was given, so the energy is that of what the swap turns into, and not of a plain pair of antisites. The distances that shorten by 0.4 Å or more, to under 3.6 Å, are 1 O–Y from 2.73 to 2.22 Å, 1 O–Y from 3.21 to 2.27 Å, 1 O–Y from 3.91 to 2.35 Å, 1 O–Y from 3.67 to 2.39 Å, 1 Cu–O from 3.86 to 3.46 Å and 1 O–O from 3.46 to 2.88 Å. One Y atom moves by 1.5 Å.", "The exchanged atoms' moments: Cu +0.6 μB, against +0.0 on its own site. Each is counted in a sphere whose size follows the atom's shortest bond, so part of a change can come from that. It has a net moment of 0.06 μB. The crystal's gap in r²SCAN is 0.13 eV, and the swap leaves no level deep in it, and no free electrons or holes.", "A learned potential (PET-OMat) gave DFT its first guesses, and found no other low minimum by pushing the atoms around this pair, leaving aside any in which it goes back. Also relaxed: Cu7–Y3 (3.25 Å), 0.13 eV higher; Cu8–Y3 (3.24 Å), 0.17 eV higher; Cu8–Y4 (3.33 Å), 0.22 eV higher; Cu8–Y1 (3.43 Å), 0.57 eV higher; Cu7–Y2 (3.41 Å), 0.57 eV higher; Cu7–Y4 (3.91 Å), 0.62 eV higher; Cu8–Y2 (3.75 Å), 0.64 eV higher; Cu8–Y2 (3.35 Å), 0.65 eV higher; Cu7–Y4 (3.45 Å), 0.72 eV higher; Cu7–Y1 (3.85 Å), 0.83 eV higher. Further pairs were relaxed only with that potential, which puts Cu3–Y4 (3.38 Å), Cu3–Y4 (3.83 Å), Cu5–Y3 (3.75 Å) and 31 more higher, though it can misrank them.", "The remaining notes are on the crystal's structure and ground state.", "Without a U, the gap in r²SCAN of a compound with moments on an open d shell can be several times too narrow."]}, "run_times": {"this_property": ["The learned potential PET-OMat, relaxations of a supercell with an antisite pair (108 atoms, 45 defect positions): 2.0 min on 16 vCPUs (AMD EPYC).", "r²SCAN relaxation in a fixed cell, 14 runs (108 atoms, 8 k-points, spin-polarised): from 2.1 min (6 steps) to 9.5 min (13 steps) on 16 vCPUs (Intel Xeon), summing to 79 min.", "r²SCAN single point, 30 runs (spin-polarised): from 23 s (54 atoms, 16 k-points) to 17 min (108 atoms, 45 k-points) on 16 vCPUs (Intel Xeon), summing to 86 min.", "Together these used 45 vCPU-hours.", "Its runs, timed or not, include those on the perfect crystal."]}}